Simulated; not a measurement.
{"material": "amorphous Si₆₄P₁₈Ti₁₈ oxide", "family": "silicate glasses and oxynitrides", "design": {"base": "Si", "second": "P", "second_percent": 18, "third": "Ti", "third_percent": 18, "fourth": null, "fourth_percent": 0, "nitrogen": 0}, "nominal_atomic_percent": {"O": 67.64, "P": 5.83, "Si": 20.71, "Ti": 5.83}, "method": "One cell of this glass, which learned potentials quenched from the melt and DFT then relaxed. One cell's values scatter about the glass's. Springs kept the hot anions from pairing. So fast a quench leaves more disorder than a real glass has, and the composition may really crystallise or unmix. VASP then calculated the cells in r²SCAN+rVV10 at one k-point, without spin. A cell counts as relaxed if no force is over 0.15 eV/Å. A learned potential proposes how the ions follow a strain or a field, and directions in which it slides are pinned. That can leave one cell's modulus a fifth too high. The moduli are Voigt's averages, an upper bound. Neighbours are counted within 1.32 times the cation's usual distance to its three nearest anions, and their means are over the cations. The mean bond length averages each kind of bond's median. The formation energy is from the elements' crystals and molecules, whose runs had their own cutoff and k-meshes, with no correction. The electrons' responses are plain r²SCAN's. The spectrum is of independent electrons on a finer mesh, with the empty bands raised by HSE06's shift. Tauc's line is fitted where α is 30,000 to 200,000 per cm, and no gap is given where it ends well below the cells' lowest transitions. The index is at 633 nm, from ε∞ in a finite field, with that spectrum's dispersion.", "check_against_measurements": {"summary": "Against measurements on dense films and bulk glasses of oxides and oxynitrides, this method's mean error, and its root-mean-square error in a change, were: density 1% low and 5% (45 cases); Young's modulus 18% low and 21% (29 cases); index 1% high and 3% (34 cases); dielectric constant κ 3% low and 37% (76 cases); Tauc gap 13% low and 23% (31 cases, and 1 with no value). Over amorphous materials of all sorts, they were 1% high and 2% for 50 bond lengths, and 1% high and 13% for 53 coordination numbers. No formation energy or thermal conductivity was compared.", "properties": {"density": {"bar": "met", "least_change_taken_as_resolved": "12%"}, "Young's modulus": {"bar": "missed, with an error in a change of 21% (23% among films), against a bar of 11% and 64% for predicting no change", "least_change_taken_as_resolved": "26%"}, "refractive index": {"bar": "missed, with an error in a change of 4.1% among films, against a bar of 3.5% and 19% for predicting no change", "least_change_taken_as_resolved": "7%"}, "dielectric constant κ": {"bar": "missed, with an error in a change of 37% (45% among films), against a bar of 15% and 90% for predicting no change", "least_change_taken_as_resolved": "57%"}, "Tauc gap": {"bar": "missed, with an error in a change of 23%, against a bar of 9% and 39% for predicting no change", "least_change_taken_as_resolved": "26%"}, "mean bond length": {"bar": "missed, with an error in a change of 2.7% among films, against a bar of 2% and 22% for predicting no change", "least_change_taken_as_resolved": "4%"}, "mean coordination number": {"bar": "missed, with an error in a change of 13% (15% among films), against a bar of 10% and 69% for predicting no change", "least_change_taken_as_resolved": "17%"}}}, "atoms_in_the_cell": {"O": 69, "P": 6, "Si": 21, "Ti": 6}, "density_g_per_cm3": 2.372, "youngs_modulus_gpa": 50.745, "mean_coordination": 4.091, "mean_bond_length_angstrom": 1.651, "formation_energy_ev_per_atom": -2.898, "static_dielectric_constant": 4.797, "refractive_index": 1.571, "tauc_gap_ev": 5.195, "bulk_modulus_gpa": 32.085, "shear_modulus_gpa": 20.521, "electronic_dielectric_constant": 2.418, "hse06_gap_between_levels_at_gamma_ev": 4.454, "failures": [], "structure_from_the_learned_potential": {"cubic_cell_side_angstrom": 11.484, "positions_angstrom": {"O": [[8.47, 10.712, 4.249], [7.867, 1.906, 10.314], [3.927, 1.813, 7.498], [9.153, 2.174, 3.422], [1.989, 1.196, 4.95], [0.18, 10.573, 8.909], [1.139, 8.415, 8.924], [9.501, 0.145, 11.231], [6.134, 8.768, 5.899], [5.143, 0.155, 9.148], [4.668, 7.445, 11.027], [11.102, 5.193, 10.444], [9.873, 7.548, 10.711], [10.594, 3.965, 8.202], [3.247, 7.097, 7.868], [7.883, 3.585, 8.344], [2.384, 10.01, 2.917], [0.981, 5.889, 8.266], [10.918, 11.424, 4.729], [9.717, 9.6, 6.242], [6.727, 1.666, 3.542], [2.408, 6.679, 10.37], [2.436, 10.251, 10.148], [7.587, 3.361, 1.669], [10.337, 0.029, 2.122], [5.832, 9.26, 8.435], [2.013, 3.257, 6.456], [11.253, 2.535, 5.142], [7.676, 10.938, 9.374], [4.427, 5.409, 9.692], [10.57, 5.932, 4.09], [4.262, 10.586, 1.304], [2.816, 2.731, 2.847], [3.915, 0.463, 3.364], [4.21, 2.603, 5.064], [3.815, 8.087, 1.942], [7.78, 4.309, 4.097], [3.669, 5.309, 0.642], [7.866, 11.23, 1.605], [3.275, 1.785, 10.034], [2.211, 0.567, 1.529], [6.841, 4.27, 10.816], [6.69, 8.202, 1.503], [0.306, 2.222, 2.397], [5.928, 9.984, 3.612], [4.341, 4.438, 6.922], [1.62, 7.572, 3.559], [8.878, 5.394, 0.357], [0.628, 1.381, 9.982], [8.632, 7.455, 5.484], [1.548, 3.694, 9.37], [5.894, 9.851, 10.97], [8.977, 5.018, 6.424], [9.484, 9.474, 0.929], [5.593, 2.725, 9.213], [6.02, 7.245, 3.678], [1.776, 2.877, 0.349], [8.902, 5.742, 9.131], [8.139, 8.428, 7.686], [10.529, 8.935, 3.858], [10.457, 7.417, 7.298], [0.278, 9.358, 11.088], [6.542, 5.745, 1.618], [6.105, 6.755, 7.567], [11.189, 7.54, 1.497], [0.585, 1.179, 7.311], [8.354, 6.832, 2.951], [9.818, 0.896, 8.765], [3.902, 8.513, 4.514]], "P": [[9.334, 11.006, 1.156], [3.217, 11.117, 2.229], [1.129, 9.704, 9.8], [9.336, 8.134, 6.706], [3.79, 6.141, 10.942], [6.958, 7.011, 2.439]], "Si": [[4.48, 1.591, 8.994], [5.511, 8.647, 4.438], [1.752, 2.171, 1.764], [7.481, 4.675, 0.752], [11.424, 0.691, 8.697], [10.612, 8.45, 0.315], [9.949, 10.167, 4.734], [6.13, 10.429, 9.501], [8.684, 0.596, 9.874], [9.096, 4.607, 7.966], [1.946, 7.027, 8.829], [1.828, 2.413, 10.299], [2.918, 8.441, 3.218], [7.744, 2.942, 3.239], [3.63, 3.063, 6.521], [1.019, 2.039, 6.006], [7.059, 3.15, 9.666], [0.301, 4.665, 9.058], [6.549, 8.297, 7.383], [3.237, 1.788, 4.092], [9.672, 5.956, 10.535]], "Ti": [[5.059, 8.808, 0.715], [8.89, 5.712, 4.735], [10.744, 1.49, 3.69], [11.302, 7.417, 3.304], [7.118, 11.352, 3.318], [4.585, 5.887, 7.948]]}}, "structure_relaxed_by_dft": {"cubic_cell_side_angstrom": 11.49, "positions_angstrom": {"O": [[8.489, 10.722, 4.24], [7.941, 1.936, 10.322], [3.947, 1.805, 7.506], [9.16, 2.194, 3.474], [2.004, 1.194, 4.964], [0.273, 10.591, 8.93], [1.168, 8.415, 8.952], [9.477, 0.086, 11.213], [6.116, 8.755, 5.898], [5.059, 0.107, 9.177], [4.679, 7.437, 11.012], [11.092, 5.264, 10.43], [9.797, 7.585, 10.718], [10.575, 3.987, 8.214], [3.276, 7.088, 7.865], [7.857, 3.601, 8.347], [2.38, 10.011, 2.876], [0.981, 5.906, 8.247], [10.957, 11.419, 4.707], [9.759, 9.598, 6.226], [6.726, 1.666, 3.555], [2.427, 6.652, 10.358], [2.457, 10.187, 10.262], [7.614, 3.359, 1.684], [10.319, 0.08, 2.098], [5.824, 9.257, 8.434], [2.043, 3.257, 6.466], [11.268, 2.532, 5.17], [7.629, 10.998, 9.336], [4.446, 5.399, 9.674], [10.558, 5.926, 4.088], [4.278, 10.596, 1.294], [2.842, 2.723, 2.858], [3.917, 0.439, 3.365], [4.241, 2.576, 5.071], [3.818, 8.083, 1.924], [7.76, 4.327, 4.105], [3.699, 5.295, 0.616], [7.856, 11.242, 1.606], [3.246, 1.81, 10.029], [2.233, 0.582, 1.522], [6.824, 4.254, 10.84], [6.679, 8.198, 1.499], [0.327, 2.231, 2.431], [5.936, 9.989, 3.608], [4.384, 4.425, 6.925], [1.605, 7.575, 3.535], [8.868, 5.394, 0.351], [0.604, 1.41, 10.006], [8.636, 7.475, 5.489], [1.519, 3.725, 9.388], [5.926, 9.843, 10.975], [8.963, 5.038, 6.429], [9.49, 9.485, 0.984], [5.612, 2.66, 9.255], [6.011, 7.247, 3.676], [1.774, 2.899, 0.364], [8.87, 5.761, 9.131], [8.145, 8.487, 7.667], [10.529, 8.929, 3.826], [10.441, 7.428, 7.325], [0.236, 9.352, 11.082], [6.544, 5.742, 1.634], [6.157, 6.747, 7.577], [11.171, 7.514, 1.472], [0.612, 1.183, 7.332], [8.347, 6.855, 2.954], [9.839, 0.842, 8.755], [3.891, 8.527, 4.496]], "P": [[9.322, 11.017, 1.157], [3.227, 11.121, 2.213], [1.151, 9.687, 9.846], [9.342, 8.153, 6.704], [3.813, 6.131, 10.925], [6.951, 7.017, 2.441]], "Si": [[4.463, 1.57, 9.013], [5.504, 8.653, 4.43], [1.765, 2.182, 1.776], [7.477, 4.669, 0.763], [11.452, 0.688, 8.713], [10.578, 8.456, 0.318], [9.972, 10.169, 4.713], [6.105, 10.431, 9.5], [8.688, 0.591, 9.861], [9.072, 4.623, 7.97], [1.966, 7.024, 8.82], [1.809, 2.446, 10.316], [2.908, 8.446, 3.196], [7.748, 2.946, 3.261], [3.661, 3.052, 6.525], [1.04, 2.042, 6.022], [7.065, 3.143, 9.686], [0.282, 4.701, 9.056], [6.554, 8.304, 7.382], [3.259, 1.772, 4.099], [9.639, 5.987, 10.535]], "Ti": [[5.055, 8.807, 0.697], [8.882, 5.728, 4.736], [10.759, 1.5, 3.711], [11.295, 7.403, 3.281], [7.123, 11.361, 3.321], [4.622, 5.887, 7.936]]}}, "run_times": ["melt and quench on the learned potential PET-MAD-S 1.6 (with VASP's single points, to correct its pressure), 6 runs (99 to 102 atoms): 9,330 to 10,462 s each on 4 vCPUs (AMD EPYC).", "r²SCAN+rVV10 relaxation in VASP, 6 runs (99 to 102 atoms): 306 to 1,167 s each on 16 vCPUs (AMD EPYC, Intel Xeon).", "r²SCAN response to a field in VASP, 4 runs (102 atoms): 1,128 to 3,416 s each on 16 vCPUs (AMD EPYC, Intel Xeon).", "r²SCAN response to a field in VASP (again, by damped steps, as the Born charges had missed their sum rule), 3 runs (102 atoms): 1,083 to 2,686 s each on 16 vCPUs (AMD EPYC, Intel Xeon).", "r²SCAN+rVV10 force constants in VASP, 4 runs (102 atoms): 503 to 1,315 s each on 16 vCPUs (AMD EPYC, Intel Xeon).", "r²SCAN+rVV10 elastic constants in VASP, 6 runs (99 to 102 atoms): 741 to 1,839 s each on 16 vCPUs (AMD EPYC, Intel Xeon).", "HSE06 levels in VASP, 4 runs (102 atoms): 218 to 274 s each on 16 vCPUs (AMD EPYC, Intel Xeon).", "r²SCAN optical spectrum in VASP, 4 runs (102 atoms): 415 to 1,952 s each on 16 vCPUs (AMD EPYC, Intel Xeon)."]}